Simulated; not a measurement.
{"formula": "BaHfGe2O7", "space_group": "C2", "property": "second-order optical susceptibility", "method": {"name": "r²SCAN perturbation theory to third order, for the electrons at low frequency with the ions held", "program": "The DFT code, with our own scripts for the figures over directions", "known_error": "In our tests on 17 crystals with gaps over 1.5 eV in r²SCAN, a main entry was typically 15% from the one measured with infrared light and at worst 3 times it, in NaNO₂, and small entries were far rougher."}, "notes": ["The response has local fields but no excitons, and keeps r²SCAN's own gap, which is about 4.4 eV on its k-mesh, though a mesh can miss the band edges.", "d is half of χ⁽²⁾, in Voigt's notation with x along a, y along b and z normal to both. Symmetry, and Kleinman's at low frequency, gives the entries that aren't listed, and all change sign in the inverted crystal.", "A powder's d is Kurtz and Perry's root mean square over orientations, which ignores phase matching. The largest d is a size, without its sign.", "Miller's ratio is the powder's d over the cube of the mean linear susceptibility.", "The values leave out spin–orbit coupling.", "The remaining notes are on the crystal's structure and ground state.", "The gap in r²SCAN is typically 20 to 30% too narrow, by our tests."], "values": {"powder_d_pm_per_V": 0.82, "largest_d_with_pump_and_harmonic_polarised_alike_pm_per_V": 1.14, "light_polarised_for_that_d": "at θ = 41° from z and φ = 127° from x", "d_pm_per_V": {"d22": -0.74, "d23": 0.73, "d14": -0.72, "d16": -0.31}, "refractive_indices_for_light_polarised": {"at θ = 28° from z and φ = 180° from x": 1.839, "along b": 1.861, "at θ = 62° from z and φ = 0° from x": 1.896}, "miller_ratio_pm_per_V": 0.053}, "structure": {"cell": {"a": 7.376, "b": 8.92, "c": 4.867, "beta": 99.07}, "sites": [["Ba", "2a", 0, 0, 0], ["Hf", "2a", 0, 0.5867, 0], ["Ge", "4c", 0.2142, 0.2646, 0.4328], ["O", "2b", 0, 0.1857, 0.5], ["O", "4c", 0.1346, 0.7647, 0.2578], ["O", "4c", 0.1658, 0.4292, 0.2378], ["O", "4c", 0.2045, 0.6263, 0.7727]], "relaxed_in": "r²SCAN", "starting_structure": "a calculated one from the Alexandria database"}, "ground_state": {"method": "r²SCAN", "program": "dft", "energy_above_hull_meV_per_atom": 49, "magnetic_order": "none"}, "run_times": {"this_property": ["r²SCAN DFPT Raman tensors and χ⁽²⁾ with their ground state (11 atoms, 36 k-points, 80-point k-mesh for the density and further k-points of its own for the field's response): 2.2 min on 16 vCPUs (Intel Xeon)."]}}